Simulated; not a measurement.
{"material": "Au(111) on CdF₂(111) (fluorite structure)", "family": "metal films on oxides and halides", "design": {"metal": "Au(111)", "substrate": "CdF2(111)"}, "interface": "Au(111) on CdF₂(111) (fluorite structure)", "metal_structure": "fcc", "model": "A clean film on a clean face, at 0 K. It is strained to a common cell with at least six of its atoms to a layer, and never to a smaller one or a multiple of that, even where the two lattices match, so it usually meets the face at many different sites. The work of adhesion is the work to part them, or twice the metal's surface energy if that is less. The contact angle follows from it by the Young–Dupré equation.", "method": "r²SCAN+rVV10 with PAW at 450 eV, in the DFT code. The learned potential PET-MAD searched for the face's reconstruction and the film's placing, and DFT relaxed the lowest that it found, with the ceramic's lower half held and the film's outer layers rigid. There is no dipole correction. Each material's crystal and surface energy, and an insulator's band edges, were calculated once beforehand, and aren't among this design's timed runs.", "check_against_measurements": {"summary": "The work of adhesion was compared with published wetting, mostly read at second hand (Harding 1970, Ogino 1973, Li 1992, Gladkikh 2015, and others). Nearly all is of liquid drops, whose works were divided by 0.78, the median ratio of the liquids' measured tensions to the calculated surface energies. On 46 pairs, changes were 0.73 J/m² off, against 0.84 for predicting none, but changes of substrate alone were no better than predicting none, and Fe, Co and Ni on silica came out about 1 J/m² too low. So the least change is supported only for a change of metal. A single contact angle, fitted to all pairs, does better, at 0.60. Pairs that reacted in the laboratory were left out, though some are allowed here, such as Ti on MgO. The angle was not scored, and the height and the barrier are unchecked. Three pairs that were found later, on Y₂O₃ and BaTiO₃, were missed by 0.4 to 0.6 J/m², and leave those figures nearly as they are. Only 16 of the listed crystals were compared, so the rest are unchecked, as are films of Sb, Bi and compounds.", "properties": {"work of adhesion": {"bar": "missed, with an error in a change of 0.73 J/m² where at most 0.45 was allowed, and 73% of signs right where 80% were needed", "least_change_taken_as_resolved": "0.8 J/m²"}}, "failed": {"a work of adhesion's change between two substrates": "an error in a change of 0.68 J/m², against a bar of 0.45 and 0.60 for predicting no change"}}, "work_of_adhesion_J_per_m2": 0.62, "work_to_part_J_per_m2": 0.62, "work_to_part_before_sides_relax_J_per_m2": 0.64, "work_to_part_by_PET_MAD_J_per_m2": 0.3, "given_back_as_sides_relax_J_per_m2": {"film": 0.0, "ceramic": 0.01}, "contact_angle_degrees": 119, "metal_surface_energy_J_per_m2": 1.22, "ceramic_surface_energy_mean_of_both_faces_J_per_m2": 0.61, "first_layer_above_highest_ceramic_atom_angstrom": 2.44, "first_layer_to_nearest_ceramic_atom": {"Au–F": {"least_angstrom": 2.52, "mean_angstrom": 2.82, "film_atoms": 12, "film_atoms_near_the_least": 6, "near_means_within_angstrom": 0.35}, "Au–Cd": {"least_angstrom": 3.16, "mean_angstrom": 3.46, "film_atoms": 12, "film_atoms_near_the_least": 7, "near_means_within_angstrom": 0.35}}, "in_the_top_angstrom_of_a_cell_of_the_bare_face": "1 F and 1 Cd", "area_angstrom2": 87.2, "film_principal_strains": [-0.0008, -0.0008], "angle_as_laid_between_film_shortest_in_plane_bond_and_face_shortest_repeat_degrees": 10.9, "k_mesh": [3, 3, 1], "electron_barrier_with_HSE06_edges_eV": 1.18, "ceramic_HSE06_gap_on_its_mesh_eV": 5.28, "barrier_range_over_the_middle_atoms_eV": 0.12, "barrier_definition": "The bulk's HSE06 conduction edge, lined up on the electrostatic potential at the slab's middle atoms, less the slab's r²SCAN+rVV10 Fermi level. The range is the span of those atoms' line-ups. That span is between single sites of a thin, relaxed slab, and isn't the mean's error. In 173 test designs the innermost atoms alone moved the mean by at most about 0.25 eV.", "bulk_HSE06_and_r2SCAN_edges_seconds_on_16_CPUs": 9, "crystals": ["CdF₂ is indexed in Fm-3m, with a = 5.364 Å, as DFT relaxed it. It started from the Crystallography Open Database's entry 9009006, which PET-MAD relaxed first."], "structure_relaxed_by_PET_MAD": {"cell_angstrom": [[-1.897, 9.855, 0.0], [-7.586, -6.57, 0.0], [0.0, 0.0, 28.69]], "elements": ["F", "F", "F", "F", "F", "F", "F", "Cd", "Cd", "Cd", "Cd", "Cd", "Cd", "Cd", "F", "F", "F", "F", "F", "F", "F", "F", "F", "F", "F", "F", "F", "F", "Cd", "Cd", "Cd", "Cd", "Cd", "Cd", "Cd", "F", "F", "F", "F", "F", "F", "F", "F", "F", "F", "F", "F", "F", "F", "Cd", "Cd", "Cd", "Cd", "Cd", "Cd", "Cd", "F", "F", "F", "F", "F", "F", "F", "Au", "Au", "Au", "Au", "Au", "Au", "Au", "Au", "Au", "Au", "Au", "Au", "Au", "Au", "Au", "Au", "Au", "Au", "Au", "Au", "Au", "Au", "Au", "Au", "Au", "Au", "Au", "Au", "Au", "Au", "Au", "Au", "Au", "Au", "Au", "Au", "Au", "Au", "Au", "Au", "Au", "Au", "Au", "Au", "Au", "Au", "Au", "Au"], "positions_angstrom": [[-3.796, 2.188, 5.5], [-1.899, 5.473, 5.5], [-7.589, 2.188, 5.5], [-1.899, -1.097, 5.5], [-7.589, -4.382, 5.5], [-5.692, -1.097, 5.5], [-5.692, 5.473, 5.5], [-5.692, 1.092, 6.283], [-3.796, 4.377, 6.283], [-1.899, 7.662, 6.283], [-3.796, -2.193, 6.283], [-1.899, 1.092, 6.283], [-7.589, -2.193, 6.283], [-7.589, 4.377, 6.283], [-7.588, -0.002, 7.06], [-5.692, 3.282, 7.06], [-3.795, 6.568, 7.06], [-5.692, -3.288, 7.06], [-3.795, -0.002, 7.06], [-1.899, 3.282, 7.06], [-1.899, 9.853, 7.06], [-5.691, 1.094, 8.609], [-3.794, 4.379, 8.609], [-1.897, 7.664, 8.609], [-3.794, -2.191, 8.609], [-1.897, 1.094, 8.609], [-7.587, -2.191, 8.609], [-7.587, 4.379, 8.609], [-7.586, 0.0, 9.387], [-5.69, 3.285, 9.387], [-3.793, 6.57, 9.387], [-5.69, -3.285, 9.387], [-3.793, 0.0, 9.387], [-1.897, 3.285, 9.387], [0.0, 0.0, 9.387], [-3.794, 2.19, 10.216], [-1.897, 5.473, 10.195], [-7.583, 2.196, 10.212], [-1.897, -1.092, 10.211], [-7.584, -4.383, 10.216], [-5.689, -1.098, 10.215], [-5.697, 5.475, 10.213], [-7.591, 0.003, 11.764], [-5.68, 3.288, 11.785], [-3.792, 6.568, 11.761], [-5.698, -3.28, 11.79], [-3.796, -0.002, 11.782], [-1.894, 3.286, 11.772], [-1.898, 9.846, 11.782], [-3.792, 2.189, 12.51], [-1.898, 5.476, 12.475], [-7.585, 2.192, 12.5], [-1.9, -1.095, 12.501], [-7.588, -4.382, 12.508], [-5.692, -1.093, 12.508], [-5.693, 5.475, 12.502], [-5.704, 1.086, 13.342], [-3.782, 4.39, 13.354], [-1.903, 7.652, 13.352], [-3.776, -2.201, 13.348], [-1.899, 1.104, 13.343], [-7.598, -2.173, 13.358], [-7.589, 4.374, 13.355], [-5.981, 4.015, 15.955], [-4.078, 1.823, 15.932], [-6.937, 1.296, 15.95], [-5.047, -0.905, 15.938], [-5.048, 6.742, 15.96], [-9.788, 0.728, 15.961], [-7.875, -1.453, 15.956], [-7.881, 6.206, 15.956], [-10.715, -2.024, 15.959], [-8.816, -4.21, 15.95], [-8.834, 3.469, 15.957], [-11.686, 2.907, 15.945], [-6.303, 5.653, 18.41], [-4.412, 3.458, 18.403], [-7.251, 2.912, 18.408], [-5.352, 0.723, 18.401], [-5.355, 8.396, 18.404], [-10.096, 2.371, 18.401], [-8.196, 0.172, 18.389], [-6.3, -2.014, 18.406], [-11.045, -0.366, 18.388], [-9.154, -2.563, 18.392], [-9.15, 5.106, 18.41], [-10.101, -5.298, 18.403], [-6.622, 7.289, 20.823], [-4.725, 5.099, 20.823], [-7.57, 4.551, 20.823], [-5.674, 2.361, 20.823], [-3.777, 0.171, 20.823], [-10.415, 4.004, 20.823], [-8.518, 1.814, 20.823], [-6.622, -0.376, 20.823], [-11.363, 1.266, 20.823], [-9.467, -0.924, 20.823], [-7.57, -3.114, 20.823], [-10.415, -3.661, 20.823], [-5.99, 4.004, 23.19], [-4.093, 1.814, 23.19], [-6.938, 1.266, 23.19], [-5.041, -0.924, 23.19], [-5.041, 6.741, 23.19], [-9.783, 0.719, 23.19], [-7.886, -1.471, 23.19], [-7.886, 6.194, 23.19], [-10.731, -2.019, 23.19], [-8.835, -4.209, 23.19], [-8.835, 3.456, 23.19], [-11.68, 2.909, 23.19]]}, "structure_relaxed_by_DFT": {"cell_angstrom": [[-1.897, 9.855, 0.0], [-7.586, -6.57, 0.0], [0.0, 0.0, 28.69]], "elements": ["F", "F", "F", "F", "F", "F", "F", "Cd", "Cd", "Cd", "Cd", "Cd", "Cd", "Cd", "F", "F", "F", "F", "F", "F", "F", "F", "F", "F", "F", "F", "F", "F", "Cd", "Cd", "Cd", "Cd", "Cd", "Cd", "Cd", "F", "F", "F", "F", "F", "F", "F", "F", "F", "F", "F", "F", "F", "F", "Cd", "Cd", "Cd", "Cd", "Cd", "Cd", "Cd", "F", "F", "F", "F", "F", "F", "F", "Au", "Au", "Au", "Au", "Au", "Au", "Au", "Au", "Au", "Au", "Au", "Au", "Au", "Au", "Au", "Au", "Au", "Au", "Au", "Au", "Au", "Au", "Au", "Au", "Au", "Au", "Au", "Au", "Au", "Au", "Au", "Au", "Au", "Au", "Au", "Au", "Au", "Au", "Au", "Au", "Au", "Au", "Au", "Au", "Au", "Au", "Au", "Au"], "positions_angstrom": [[-3.796, 2.188, 5.5], [-1.899, 5.473, 5.5], [-7.589, 2.188, 5.5], [-1.899, -1.097, 5.5], [-7.589, -4.382, 5.5], [-5.692, -1.097, 5.5], [-5.692, 5.473, 5.5], [-5.692, 1.092, 6.283], [-3.796, 4.377, 6.283], [-1.899, 7.662, 6.283], [-3.796, -2.193, 6.283], [-1.899, 1.092, 6.283], [-7.589, -2.193, 6.283], [-7.589, 4.377, 6.283], [-7.588, -0.002, 7.06], [-5.692, 3.282, 7.06], [-3.795, 6.568, 7.06], [-5.692, -3.288, 7.06], [-3.795, -0.002, 7.06], [-1.899, 3.282, 7.06], [-1.899, 9.853, 7.06], [-5.691, 1.094, 8.609], [-3.794, 4.379, 8.609], [-1.897, 7.664, 8.609], [-3.794, -2.191, 8.609], [-1.897, 1.094, 8.609], [-7.587, -2.191, 8.609], [-7.587, 4.379, 8.609], [-7.586, 0.0, 9.387], [-5.69, 3.285, 9.387], [-3.793, 6.57, 9.387], [-5.69, -3.285, 9.387], [-3.793, 0.0, 9.387], [-1.897, 3.285, 9.387], [0.0, 0.0, 9.387], [-3.793, 2.188, 10.173], [-1.897, 5.473, 10.146], [-7.583, 2.194, 10.166], [-1.898, -1.094, 10.165], [-7.585, -4.384, 10.171], [-5.69, -1.096, 10.171], [-5.695, 5.476, 10.167], [-7.595, 0.001, 11.703], [-5.676, 3.29, 11.716], [-3.788, 6.568, 11.7], [-5.698, -3.278, 11.72], [-3.796, -0.003, 11.717], [-1.898, 3.288, 11.707], [-1.898, 9.838, 11.714], [-3.795, 2.185, 12.523], [-1.896, 5.474, 12.458], [-7.588, 2.192, 12.498], [-1.902, -1.091, 12.503], [-7.585, -4.379, 12.507], [-5.684, -1.095, 12.517], [-5.692, 5.469, 12.499], [-5.712, 1.092, 13.214], [-3.776, 4.397, 13.233], [-1.903, 7.644, 13.236], [-3.774, -2.21, 13.22], [-1.887, 1.104, 13.214], [-7.602, -2.174, 13.231], [-7.589, 4.375, 13.217], [-5.978, 4.003, 15.672], [-4.067, 1.816, 15.651], [-6.948, 1.308, 15.673], [-5.059, -0.908, 15.655], [-5.059, 6.714, 15.682], [-9.805, 0.719, 15.711], [-7.876, -1.439, 15.698], [-7.885, 6.199, 15.673], [-10.701, -2.033, 15.702], [-8.803, -4.214, 15.671], [-8.848, 3.46, 15.675], [-11.698, 2.884, 15.66], [-6.304, 5.647, 18.063], [-4.413, 3.449, 18.061], [-7.254, 2.91, 18.062], [-5.351, 0.72, 18.055], [-5.358, 8.393, 18.057], [-10.103, 2.373, 18.062], [-8.194, 0.174, 18.058], [-6.295, -2.015, 18.062], [-11.05, -0.372, 18.058], [-9.15, -2.568, 18.059], [-9.15, 5.104, 18.064], [-10.102, -5.302, 18.056], [-6.621, 7.292, 20.41], [-4.725, 5.102, 20.41], [-7.57, 4.554, 20.41], [-5.673, 2.364, 20.41], [-3.776, 0.174, 20.41], [-10.415, 4.007, 20.41], [-8.518, 1.817, 20.41], [-6.621, -0.373, 20.41], [-11.363, 1.269, 20.41], [-9.466, -0.921, 20.41], [-7.57, -3.111, 20.41], [-10.415, -3.658, 20.41], [-5.989, 4.007, 22.778], [-4.093, 1.817, 22.778], [-6.938, 1.269, 22.778], [-5.041, -0.921, 22.778], [-5.041, 6.744, 22.778], [-9.782, 0.722, 22.778], [-7.886, -1.468, 22.778], [-7.886, 6.197, 22.778], [-10.731, -2.016, 22.778], [-8.834, -4.206, 22.778], [-8.834, 3.459, 22.778], [-11.679, 2.912, 22.778]]}, "run_times": ["search of a film's placings with PET-MAD (111 atoms): 42 s on 16 vCPUs (AMD EPYC).", "r²SCAN+rVV10 relaxation of a slab, 5 runs (48 to 111 atoms): 48 to 379 s each on 16 vCPUs (AMD EPYC, Intel Xeon).", "r²SCAN+rVV10 levels of a slab (111 atoms): 105 s on 16 vCPUs (AMD EPYC)."]}